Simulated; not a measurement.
{"formula": "BaZnGe", "space_group": "P6_3/mmc", "property": "surface energy and work function", "of": {"face": "(1 0 -1 2)", "termination": "ZnGe, with 2 Ba at 0.50 Å beneath it as cut"}, "method": {"name": "r²SCAN on a slab", "program": "dft", "known_error": "In our r²SCAN tests, work functions were 0.2 eV too low on average and up to 0.7 (37 faces of 16 crystals), and five elements' mean surface energies within 21% of measurement; compounds' are untested."}, "notes": ["Those differ slightly, which adds to the error of any difference between the runs, and can by itself fail a check.", "The surface stress is rough: in our test on one face of a metal, it went from 0.8 to 1.9 N/m with the mesh and the thickness.", "The cut breaks 10.9 Ba–Ge (3.54 Å), 10.9 Ba–Zn (3.54 Å) and 3.6 Zn–Ge (2.55 Å) bonds per nm², for the two new faces together.", "The slab is bare and stoichiometric. A learned potential (PET-OMat) chose its cut and starting positions, from which r²SCAN relaxed it. A reconstruction may have been missed, and no other thickness was tried."], "values": {"surface_energy_J_per_m2": 0.7, "work_function_eV": 2.99, "tensile_surface_stress_averaged_over_directions_N_per_m": 0.3, "outer_atoms_move_out_from_slab_middle_A": {"Zn": -0.3, "Ge": -0.24}}, "structure": {"cell": {"a": 4.424, "c": 9.782}, "sites": [["Ba", "2a", 0, 0, 0], ["Zn", "2c", "1/3", "2/3", 0.25], ["Ge", "2d", "1/3", "2/3", 0.75]], "relaxed_in": "r²SCAN", "starting_structure": "a measured one from the Crystallography Open Database", "slab": {"atoms": 30, "thickness_A": 15.1, "surface_cell": {"a": 4.42, "b": 12.43, "gamma": 90.0}}}, "ground_state": {"method": "r²SCAN", "program": "dft", "energy_above_hull_meV_per_atom": 0, "magnetic_order": "none"}, "run_times": {"this_property": ["The learned potential PET-OMat, first guess at the structure, which DFT may not use (6 atoms): 6 s on 4 vCPUs (AMD EPYC).", "The learned potential PET-OMat, screening and relaxations of candidate slabs, 3 runs (at most 112 atoms): from 18 s (1 face) to 4.3 min (13 faces) on 16 vCPUs (AMD EPYC), summing to 5.1 min.", "r²SCAN relaxation in a fixed cell, 4 runs (cell with vacuum): from 42 s (30 atoms, 27 k-points, 6 steps) to 1.9 min (24 atoms, 36 k-points, 6 steps) on 16 vCPUs (AMD EPYC), summing to 4.9 min.", "r²SCAN single point, 5 runs: from 22 s (12 atoms, 728 k-points) to 2.0 min (24 atoms, 78 k-points, cell with vacuum) on 16 vCPUs (AMD EPYC), summing to 5.3 min.", "r²SCAN single point, 2 runs (6 atoms): 93 s (1,430 k-points) and 99 s (1,482 k-points) on 4 vCPUs (AMD EPYC).", "r²SCAN single point (24 atoms, 104 k-points, cell with vacuum): 71 s on 16 vCPUs (AMD EPYC).", "Together these used 4.6 vCPU-hours.", "These runs were for 4 cuts of its faces together."]}}